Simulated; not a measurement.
{"formula": "Zr3Ag4", "space_group": "I4/mmm", "property": "a calculation that gave no result", "of": {"calculation": "magnetocrystalline anisotropy", "settings": {"functional": "r2SCAN", "self-consistent": false}}, "method": {"name": "magnetocrystalline anisotropy, for the crystal as relaxed in r²SCAN", "program": "dft"}, "notes": ["The remaining notes are on the crystal's structure and ground state.", "r²SCAN can give a metal moments that are too large, or that the real one lacks, and can choose the wrong order."], "caution": "The crystal's structure or ground state is in some doubt; see the notes after the results.", "structure": {"cell": {"a": 3.505, "c": 22.256}, "sites": [["Zr", "2a", 0, 0, 0], ["Zr", "4e", 0, 0, 0.2925], ["Ag", "4e", 0, 0, 0.1359], ["Ag", "4e", 0, 0, 0.4293]], "relaxed_in": "r²SCAN", "starting_structure": "a calculated one, made by putting other elements into a structure from the Materials Project or the Crystallography Open Database and relaxing it with the learned potential PET-OMat"}, "ground_state": {"method": "r²SCAN", "program": "dft", "energy_above_hull_meV_per_atom": 9, "magnetic_order": "antiferromagnetic", "kind_of_order_is_decided_in_this_method": false}, "notes_on_the_results": {"notes": ["The anisotropy is not settled, since the spins' response to spin–orbit coupling could not be solved.", "The remaining notes are on the crystal's structure and ground state.", "The magnetic order is undecided, since the lowest states are too close to rank with confidence."]}, "run_times": {"this_calculation": ["r²SCAN single point with force-theorem magnetic anisotropy, stopped by an error (14 atoms, 162 k-points, spin-polarised): 67 s on 16 vCPUs (AMD EPYC)."]}}